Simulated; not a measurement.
{"formula": "La2Ni3", "space_group": "Immm", "property": "relaxed structure and formation energy", "method": {"name": "r²SCAN", "program": "dft", "known_error": "On magnetic metals in our tests, it missed measured formation enthalpies by 0.08 eV per atom and volumes by 2% on average. Its competing phases and elements may have used any of our builds. Put on one zero, their energies agreed within 0.13 meV per atom in nine of ten, but about one magnetic run in fifty ended in another state."}, "notes": ["A learned potential took the relaxation's first steps, and DFT finished it. No distortion of lower symmetry was looked for, except any that an order of spins or orbitals brings, so the crystal may be unstable against one.", "The hull is built from a list of measured and predicted phases of these elements, in the same method. Most of those were relaxed by a learned potential and then loosely by DFT, which in a few left the potential's cell as it was.", "In our tests the cohesive energies of 22 transition metals missed by 0.4 eV per atom on average, and a compound carries its elements' errors in proportion.", "The states at the Fermi level are averaged over about 0.1 eV.", "A label such as Ni1 counts that element's sites, in the structure's order.", "The formation energy is relative to double hcp La and ferromagnetic fcc Ni."], "caution": "Some of these results are doubtful; see the notes after them.", "values": {"formation_energy_eV_per_atom": -0.27, "energy_above_hull_meV_per_atom": 2, "cohesive_energy_eV_per_atom": 4.63, "band_gap_eV": 0.0, "states_at_fermi_level_per_eV_per_atom": 0.53, "unenhanced_sommerfeld_coefficient_mJ_per_K2_per_mol_of_atoms": 1.26, "density_g_per_cm3": 7.94, "volume_Å3_per_atom": 18.98, "magnetic_order": "antiferromagnetic", "kind_of_order_is_decided_in_this_method": true, "net_moment_μB_per_formula_unit": 0.0, "dimensions_of_bonding": 3, "is_polar": false, "nearest_neighbours_Å": {"Ni–Ni": 2.36, "La–Ni": 2.89}, "neighbours": {"La": "10 Ni (8 at 2.89 to 3.05 and 2 at 3.46 Å) and 5 La (1 at 3.19 and 4 at 3.52 Å)", "Ni1": "4 Ni at 2.53 Å and 8 La (4 at 2.97 and 4 at 3.46 Å) [distorted icosahedron]", "Ni2": "4 Ni (1 at 2.36, 2 at 2.53 and 1 at 2.66 Å) and 6 La (2 at 2.89 and 4 at 3.05 Å)"}, "lowest_mixture_of_other_formulas": [{"formula": "La7Ni16", "space_group": "I-42m", "share_of_atoms": 0.511, "formation_energy_eV_per_atom": -0.278, "structure_is_from": "the Materials Project"}, {"formula": "LaNi", "space_group": "Cmcm", "share_of_atoms": 0.489, "formation_energy_eV_per_atom": -0.264, "structure_is_from": "the Materials Project"}], "energy_above_that_mixture_meV_per_atom": 2}, "measured": ["Measured on La2Ni3 (Cmce): volume 19.68 Å³/atom (diffraction)."], "structure": {"cell": {"a": 4.47, "b": 5.016, "c": 8.466}, "sites": [["La", "4i", 0, 0, 0.3114], ["Ni", "2b", 0, 0.5, 0.5], ["Ni", "4g", 0, 0.2351, 0]], "relaxed_in": "r²SCAN", "before_relaxation": {"source": "a calculated one from the Alexandria database", "space_group": "Immm", "cell": {"a": 4.485, "b": 5.066, "c": 8.492}, "sites": [["La", "4i", 0, 0, 0.3093], ["Ni", "2b", 0, 0.5, 0.5], ["Ni", "4g", 0, 0.2398, 0]]}}, "notes_on_the_results": {"notes": ["Another structure of this formula, a measured one (COD 1540869) in space group Cmce, lies 2 meV per atom above the crystal, which counts as a tie, and has nearly the same volume.", "Only some starts reach its moments, and DFT often gives such a metal moments that the real one lacks, so this one's may not be real."]}, "run_times": {"relaxation_and_ground_state": ["The learned potential PET-OMat, first guess at the structure, which DFT may not use (5 atoms): 7 s on 4 vCPUs (AMD EPYC).", "r²SCAN single point, 13 runs: from 10 s (5 atoms, 384 k-points, light settings) to 34 s (5 atoms, 960 k-points, spin-polarised) on 4 vCPUs (Intel Xeon), summing to 4.0 min.", "r²SCAN single point, 4 runs (10 atoms, spin-polarised): from 14 s (192 k-points, light settings) to 35 s (512 k-points) on 16 vCPUs (Intel Xeon), summing to 91 s.", "r²SCAN relaxation (5 atoms, 432 k-points, 6 steps): 17 s on 4 vCPUs (Intel Xeon).", "r²SCAN relaxation, 2 runs (spin-polarised, 4 steps): 20 s (5 atoms, 1,024 k-points) and 57 s (10 atoms, 512 k-points) on 16 vCPUs (Intel Xeon).", "r²SCAN single point with band energies (10 atoms, 512 k-points, bands at 315 k-points, spin-polarised): 76 s on 16 vCPUs (Intel Xeon).", "Together these used 83 vCPU-minutes."]}}